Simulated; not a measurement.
{"formula": "LaMg3Ag2", "space_group": "P6/mmm", "property": "relaxed structure and formation energy", "method": {"name": "r²SCAN", "program": "dft", "known_error": "On alloys and other crystals with few anions or none in our tests, it missed measured formation enthalpies by 0.05 eV per atom and volumes by 1.5% on average. Its competing phases and elements may have used any of our builds. Put on one zero, their energies agreed within 0.13 meV per atom in nine of ten, but about one magnetic run in fifty ended in another state."}, "notes": ["A learned potential took the relaxation's first steps, and DFT finished it. No distortion of lower symmetry was looked for, except any that an order of spins or orbitals brings, so the crystal may be unstable against one.", "The hull is built from a list of measured and predicted phases of these elements, in the same method. Most of those were relaxed by a learned potential and then loosely by DFT, which in a few left the potential's cell as it was.", "In our tests the cohesive energies of 22 transition metals missed by 0.4 eV per atom on average, and a compound carries its elements' errors in proportion.", "The states at the Fermi level are averaged over about 0.1 eV.", "A label such as La1 counts that element's sites, in the structure's order.", "The formation energy is relative to double hcp La, hcp Mg and fcc Ag.", "Our list of phases has no other structure of this formula, so none was compared."], "values": {"formation_energy_eV_per_atom": -0.232, "energy_above_hull_meV_per_atom": 0, "cohesive_energy_eV_per_atom": 2.7, "band_gap_eV": 0.0, "states_at_fermi_level_per_eV_per_atom": 0.63, "unenhanced_sommerfeld_coefficient_mJ_per_K2_per_mol_of_atoms": 1.48, "density_g_per_cm3": 5.09, "volume_Å3_per_atom": 23.27, "magnetic_order": "none", "dimensions_of_bonding": 3, "is_polar": false, "nearest_neighbours_Å": {"Mg–Ag": 2.79, "La–Ag": 3.32}, "neighbours": {"La1": "6 Ag at 3.32 Å and 12 Mg at 3.84 Å", "La2": "6 Ag at 3.47 Å and 12 Mg (6 at 3.59 and 6 at 3.75 Å)", "Mg1": "4 Ag at 2.79 Å, 4 Mg at 3.09 Å and 4 La at 3.75 Å", "Mg2": "4 Ag at 2.85 Å, 4 Mg (2 at 3.07 and 2 at 3.09 Å) and 4 La (2 at 3.59 and 2 at 3.84 Å)", "Ag": "6 Mg (2 at 2.79 and 4 at 2.85 Å), 2 Ag at 3.32 Å and 3 La (1 at 3.32 and 2 at 3.47 Å)"}, "lowest_mixture_of_other_formulas": [{"formula": "LaMg4Ag2", "space_group": "P4_2/mnm", "share_of_atoms": 0.583, "formation_energy_eV_per_atom": -0.213, "structure_is_from": "Alexandria"}, {"formula": "LaMg2Ag", "space_group": "Cmcm", "share_of_atoms": 0.222, "formation_energy_eV_per_atom": -0.238, "structure_is_from": "OQMD"}, {"formula": "LaMg2Ag4", "space_group": "I4/mmm", "share_of_atoms": 0.194, "formation_energy_eV_per_atom": -0.273, "structure_is_from": "OQMD"}], "energy_above_that_mixture_meV_per_atom": -2}, "structure": {"cell": {"a": 10.231, "c": 4.62}, "sites": [["La", "1a", 0, 0, 0], ["La", "2d", "1/3", "2/3", 0.5], ["Mg", "3f", 0.5, 0, 0], ["Mg", "6k", 0.2997, 0, 0.5], ["Ag", "6l", 0.1876, 0.3752, 0]], "relaxed_in": "r²SCAN", "before_relaxation": {"source": "a calculated one from the Alexandria database", "space_group": "P6/mmm", "cell": {"a": 10.399, "c": 4.535}, "sites": [["La", "1a", 0, 0, 0], ["La", "2d", "1/3", "2/3", 0.5], ["Mg", "3f", 0.5, 0, 0], ["Mg", "6k", 0.2986, 0, 0.5], ["Ag", "6l", 0.1901, 0.3802, 0]]}}, "notes_on_the_results": {"notes": ["The relaxed crystal is itself among the listed phases, one from Alexandria.", "No lower state came from starting with parallel or opposed spins."]}, "run_times": {"relaxation_and_ground_state": ["The learned potential PET-MAD, first guess at the structure, which DFT may not use (18 atoms): 8 s on 4 vCPUs (Intel Xeon).", "r²SCAN single point, 11 runs: from 15 s (18 atoms, 128 k-points, light settings) to 3.1 min (36 atoms, 64 k-points, spin-polarised, light settings) on 4 vCPUs, summing to 10 min.", "r²SCAN relaxation, 2 runs (18 atoms): 47 s (128 k-points, 6 steps) and 67 s (275 k-points, 5 steps) on 4 vCPUs (Intel Xeon).", "r²SCAN single point with band energies (18 atoms, 144 k-points, bands at 84 k-points): 41 s on 4 vCPUs (Intel Xeon 6975P-C).", "Together these used 52 vCPU-minutes."]}}